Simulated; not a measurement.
{"formula": "P4S3I2", "space_group": "I-42d", "property": "electric field gradients and quadrupole couplings", "method": {"name": "r²SCAN+rVV10", "program": "dft", "known_error": "In our tests on 74 crystals, 83 quadrupole couplings of various elements lay typically 10% from the measured ones, and within 25% four times in five, though small ones can be far off."}, "notes": ["The gradients are for atoms at rest. Vzz is the tensor's principal value of largest size. A coupling is the size of eQVzz/h, for the isotope's tabulated quadrupole moment Q (Stone, IAEA, INDC(NDS)-0833, 2021). A site's number counts its element's sites in the structure's order.", "Spin–orbit coupling is left out, which can move the gradients at and beside I. In our tests it moved some heavy elements' by next to nothing, and Bi's in Bi₂Se₃ by over half.", "The remaining notes are on the crystal's structure and ground state.", "In a crystal of molecules, the gap in r²SCAN+rVV10 was typically 35 to 45% narrower than by G₀W₀ in our tests."], "caution": "Some of these results are doubtful; see the notes after them.", "values": {"sites": {"P1": {"Vzz_1e21_V_per_m2": -11.7, "asymmetry": 0.44}, "P2": {"Vzz_1e21_V_per_m2": -12.2, "asymmetry": 0.26}, "S1": {"Vzz_1e21_V_per_m2": -19.2, "asymmetry": 0.86, "isotope": "33S", "quadrupole_coupling_size_MHz": 32.3, "highest_NQR_line_MHz": 18.0}, "S2": {"Vzz_1e21_V_per_m2": -19.2, "asymmetry": 0.85, "isotope": "33S", "quadrupole_coupling_size_MHz": 32.2, "highest_NQR_line_MHz": 18.0}, "I": {"Vzz_1e21_V_per_m2": 92.5, "asymmetry": 0.14, "Vzz_axis": "towards a neighbouring P", "isotope": "127I", "quadrupole_coupling_size_MHz": 1538, "highest_NQR_line_MHz": 460}}}, "structure": {"cell": {"a": 11.747, "c": 14.921}, "sites": [["P", "16e", 0.0093, 0.136, 0.2225], ["P", "16e", 0.0998, 0.1349, 0.8688], ["S", "8c", 0, 0, 0.3134], ["S", "16e", 0.0807, 0.63, 0.3744], ["I", "16e", 0.1386, 0.2063, 0.4864]], "relaxed_in": "r²SCAN+rVV10", "starting_structure": "a calculated one from the Materials Cloud three-dimensional crystals database, as copied in the data set Massive Atomic Diversity"}, "ground_state": {"method": "r²SCAN+rVV10", "program": "dft", "energy_above_hull_meV_per_atom": 0, "magnetic_order": "none"}, "notes_on_the_results": {"notes": ["Among the atoms of I, Vzz lies along 8 different directions.", "By Löwdin's projections, I's p orbital along the axis of Vzz holds 1.24 electrons, and the two across it 1.93 each on average. These counts move charge from anions to cations, so they compare only between sites with like neighbours, and to about 0.03 electron. In our tests such counts followed large changes of a gradient, but not always those of about 10%.", "Where the asymmetry is near 1, Vzz's sign and axis say little."]}, "run_times": {"this_property": ["r²SCAN+rVV10 single point with electric field gradients (36 atoms, 75 k-points): 50 s on 16 vCPUs (Intel Xeon).", "r²SCAN+rVV10 single point (36 atoms, 75 k-points): 50 s on 16 vCPUs (Intel Xeon).", "Together these used 27 vCPU-minutes."]}}